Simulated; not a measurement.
{"formula": "NbPd6Ag", "space_group": "P4/mmm", "property": "plasma frequency and Fermi velocity", "method": {"name": "r²SCAN", "program": "The DFT code and BoltzTraP2 26.3.1", "known_error": "In our tests on 28 metals, its plasma frequencies missed the measured ones by 13% in the median and were mostly too high, most of all in the magnets Fe and FeSn, at 1.7 and 2.6 times the measured."}, "notes": ["BoltzTraP2 interpolated the bands from 2556 irreducible k-points. The sums over the Fermi surface are at 300 K, without spin–orbit coupling. The plasma frequency is Drude's, unscreened. All electrons are taken to have one mean free path λ, which isn't calculated. Correlations that make electrons heavier are left out."], "values": {"plasma_frequency_eV": 4.36, "rms_fermi_velocity_1e5_m_per_s": 4.27, "resistivity_times_mean_free_path_1e-16_ohm_m2": 12.9, "lowest_plasma_frequency_eV": 3.1, "highest_plasma_frequency_eV": 4.87, "resistivity_times_mean_free_path_along_best_axis_1e-16_ohm_m2": 11.2, "resistivity_times_mean_free_path_along_worst_axis_1e-16_ohm_m2": 18.6}, "structure": {"cell": {"a": 3.95, "c": 7.887}, "sites": [["Nb", "1a", 0, 0, 0], ["Pd", "1c", 0.5, 0.5, 0], ["Pd", "1d", 0.5, 0.5, 0.5], ["Pd", "4i", 0, 0.5, 0.24], ["Ag", "1b", 0, 0, 0.5]], "relaxed_in": "r²SCAN", "starting_structure": "a calculated one from the Alexandria database"}, "ground_state": {"method": "r²SCAN", "program": "dft", "energy_above_hull_meV_per_atom": 0, "magnetic_order": "none"}, "notes_on_the_results": {"notes": ["The plasma frequency is 4.87 eV in the ab plane and 3.10 along c, with a root mean square of 4.36. On their own k-mesh, these sums have 0.61 states per eV and atom at the Fermi level.", "The resistivity times λ is 11.2 × 10⁻¹⁶ Ω m² in the ab plane and 18.6 along c, with a harmonic mean of 12.9."]}, "run_times": {"this_property": ["r²SCAN single point with band energies, 2 runs (8 atoms, 384 k-points): 14 s (bands at 72 k-points) and 20 s (bands at 168 k-points) on 4 vCPUs (AMD EPYC).", "r²SCAN single point with band energies, 9 runs (8 atoms, 384 k-points): from 9 s (bands at 400 k-points) to 18 s (bands at 320 k-points) on 16 vCPUs (AMD EPYC), summing to 2.2 min.", "BoltzTraP2, band interpolation and Boltzmann transport, 5 runs (8 atoms, 7 bands): from 6 s (400 irreducible k-points) to 54 s (2,556 irreducible k-points) on 4 vCPUs (AMD EPYC), summing to 88 s.", "Together these used 43 vCPU-minutes."]}}